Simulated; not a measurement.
{"formula": "Sr2Cu4Sb3As", "space_group": "P-4m2", "property": "optical response and colour of a metal", "method": {"name": "r²SCAN", "program": "dft", "known_error": "In our tests on 21 metals, its reflectance near 633 nm missed the measured one by 4 percentage points in the median, but by 19 to 28 in copper, TiN and AuAl₂, and in an earlier test by 38 in VN."}, "notes": ["The spectrum is that of independent particles, without local fields or spin–orbit coupling. The free electrons' damping isn't calculated, but taken as 0.1 eV. The transitions between bands are smeared by 0.1 eV, and their lifetimes, which would smooth peaks and dips, are left out.", "A reflectance is a flat surface's at normal incidence, and the colour is that of its mirror reflection in daylight. They and ε are means over polarisations. The film is free-standing and has that mean ε, and the sunlight is AM1.5G. The sphere is far smaller than the wavelength, and a value for a range is a mean over photon energy. The dip is the lowest clear local minimum from 390 to 750 nm, and its place is only rough.", "r²SCAN puts the filled d bands of Cu too high, so any transitions from them begin too low, in a true metal by some tenths of an eV.", "The lowest plasmon is taken as the first energy at which ε₁ rises through zero with an ε₂ under 2, or under 5 if that zero is sharp. The strongest peak of energy loss can lie far higher. Over 8 eV ε₁ often grazes zero, so the plasmon can be many eV wide, and another zero could have counted. Its energy hasn't been tested against measurement."], "structure": {"cell": {"a": 4.498, "c": 10.612}, "sites": [["Sr", "2g", 0, 0.5, 0.2478], ["Cu", "1a", 0, 0, 0], ["Cu", "1b", 0.5, 0.5, 0], ["Cu", "2g", 0, 0.5, 0.6239], ["Sb", "1c", 0.5, 0.5, 0.5], ["Sb", "2g", 0, 0.5, 0.8674], ["As", "1d", 0, 0, 0.5]], "relaxed_in": "r²SCAN", "starting_structure": "a calculated one from the Alexandria database"}, "values": {"unscreened_plasma_energy_of_free_electrons_eV": 4.38, "least_unscreened_plasma_energy_over_polarisations_eV": 2.3, "polarisation_of_plasmon_and_onset": "across c", "lowest_plasmon_eV": 13.81, "interband_onset_eV": null, "reflectance_percent": {"450 nm": 44, "550 nm": 35, "633 nm": 30, "650 nm": 31}, "permittivity_at_633_nm": {"ε1": 6.5, "ε2": 4.9}, "dip_in_reflectance": {"wavelength_nm": 620, "reflectance_percent": 30}, "interband_ε2": {"0.5 eV": 58, "0.75 eV": 27, "1 eV": 13, "1.25 eV": 6.8, "1.5 eV": 4.7, "2 eV": 5.0, "3 eV": 16, "5 eV": 7.8}, "colour_CIELAB": {"L*": 66, "a*": -1, "b*": -11, "C*": 11}, "sunlight_absorbed_by_an_opaque_piece_percent": 49, "daylight_through_a_10_nm_film_percent": 41, "width_of_hyperbolic_range_eV": 0.35, "absorption_of_a_small_sphere_in_water_um2_per_um3": {"400 to 700 nm": 13, "700 to 1350 nm": 11}, "mean_interband_ε2_from_800_to_2500_nm": 18}, "ground_state": {"method": "r²SCAN", "program": "dft", "energy_above_hull_meV_per_atom": 16, "magnetic_order": "none"}, "notes_on_the_results": {"notes": ["The free electrons' plasma energy is 4.38 eV (5.1 across c and 2.3 along c). The plasmon is given for light polarised across c, where the crystal conducts best. That polarisation's ε₁ first rises through zero at 1.88 eV, but with an ε₂ of 5.1 that is too damped to count as a plasmon. The lowest zero that is sharp, or has little loss, is the plasmon at 13.81 eV. By axis, the lowest plasmons are: none under 8 eV (a zero at 1.88 eV is too damped) across c and 1.12 eV along c.", "Up to 8 eV, the mean ε₂ of the transitions between bands has a local peak of 17 at 2.9 eV. For light polarised across c, the ε₂ of the transitions between bands is already over 1 at 0.3 eV, the lowest energy that is looked at, so no onset is given. A clear window, in which it stays under 1 just above the plasmon, is looked for only where the plasmon lies under 5 eV.", "At 633 nm, by axis, ε is 1.5 + 5.2i across c and 17 + 4.4i along c. Depending on the polarisation, it reflects 26% across c and 38% along c, a contrast of 11 points by the unrounded values.", "Between 0.5 and 5 eV, a small sphere of it in water absorbs with its most prominent peak at 1.73 eV, where its cross-section for each volume is 23 μm² per μm³ and ε is −2.9 + 5.3i for the polarisation that absorbs most. By 5 eV that cross-section has risen further, to 67. The sphere's plasmon needs ε₁ near −3.5 and a small ε₂.", "From 1.25 eV to 1.60 eV the crystal is hyperbolic: ε₁ is negative for one polarisation and positive for another, and in both larger in size than ε₂. The loss matters least at 1.34 eV, where ε is −14 + 8.6i across c and 5.1 + 3.0i along c. Its lower end is set by the positive ε₁, and just beyond it ε is 3.2 + 3.3i along c. Its upper end is set by the negative ε₁, and just beyond it ε is −5.7 + 5.8i across c."]}, "run_times": {"this_property": ["r²SCAN single point with independent-particle optics (10 atoms, 294 k-points, 147-point k-mesh for the optics, 152 bands, k·p interpolation between the k-points): 97 s on 4 vCPUs (AMD EPYC)."]}}